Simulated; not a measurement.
{"formula": "BaCa2ZnS4", "space_group": "Cmcm", "property": "infrared spectrum", "method": {"name": "r²SCAN, from the harmonic vibrations at Γ and the Born charges", "program": "dft", "known_error": "In our tests of r²SCAN on 200 measured infrared and Raman lines of 41 crystals, half of the frequencies were within 1.6% and nine in ten within 7%, soft ones worst, but no intensity was compared with a measurement."}, "notes": ["By symmetry, the optical modes are 7Ag + 5B1g + 2B2g + 7B3g, seen in Raman spectra alone; 8B1u + 8B2u + 5B3u, seen in infrared spectra alone; and 3Au, seen in neither.", "Only a few kinds of bond are examined in naming a mode's motion, so it may also stretch others.", "The lines are at their harmonic, transverse frequencies, and a negative one is imaginary. Stability away from Γ wasn't calculated. Intensities are areas, averaged over directions and for a mole of the formula as it's written. A relative one has the largest as 100, and is null where symmetry forbids the line. Brackets give the direction of the field that is absorbed. Only the main shares of the kinetic energy are given.", "The remaining notes are on the crystal's structure and ground state.", "The gap in r²SCAN is typically 20 to 30% too narrow, by our tests."], "caution": "Some of these results are doubtful; see the notes after them.", "structure": {"cell": {"a": 4.047, "b": 13.739, "c": 13.954}, "sites": [["Ba", "4c", 0, 0.1118, 0.25], ["Ca", "8f", 0, 0.3702, 0.0508], ["Zn", "4c", 0, 0.8383, 0.25], ["S", "4a", 0, 0, 0], ["S", "4c", 0, 0.4323, 0.25], ["S", "8f", 0, 0.2634, 0.6191]], "relaxed_in": "r²SCAN", "starting_structure": "a calculated one from the Alexandria database"}, "values": {"infrared_active_lines": 21, "strongest_line_cm-1": null, "as_calculated_for_the_unstable_structure": {"strongest_line_cm-1": 241, "its_intensity_km_per_mol": 721, "total_intensity_km_per_mol": 3092, "highest_polar_longitudinal_frequency_cm-1": 371, "lines": [{"frequency_cm-1": -35, "symmetry": "B1u (∥ c)", "relative_intensity": 9, "raman_active": false, "kinetic_energy": "S 51%, Ba 35%"}, {"frequency_cm-1": 55, "symmetry": "B1g", "relative_intensity": null, "raman_active": true, "kinetic_energy": "Ba 65%, Zn 17%, S 16%"}, {"frequency_cm-1": 59, "symmetry": "Ag", "relative_intensity": null, "raman_active": true, "kinetic_energy": "Ba 61%, Zn 22%, S 15%"}, {"frequency_cm-1": 63, "symmetry": "B3g", "relative_intensity": null, "raman_active": true, "kinetic_energy": "Ba 95%"}, {"frequency_cm-1": 82, "symmetry": "Au", "relative_intensity": null, "raman_active": false, "kinetic_energy": "Ca 56%, S 44%"}, {"frequency_cm-1": 82, "symmetry": "B2u (∥ b)", "relative_intensity": 6, "raman_active": false, "kinetic_energy": "S 70%, Ba 17%"}, {"frequency_cm-1": 91, "symmetry": "B3u (∥ a)", "relative_intensity": 1, "raman_active": false, "kinetic_energy": "Ba 63%, Ca 17%"}, {"frequency_cm-1": 99, "symmetry": "B1g", "relative_intensity": null, "raman_active": true, "kinetic_energy": "Zn 62%, Ba 29%"}, {"frequency_cm-1": 99, "symmetry": "B1u (∥ c)", "relative_intensity": 7, "raman_active": false, "kinetic_energy": "Ca 48%, S 42%"}, {"frequency_cm-1": 108, "symmetry": "B3u (∥ a)", "relative_intensity": 0, "raman_active": false, "kinetic_energy": "Zn 58%, Ca 22%, S 20%"}, {"frequency_cm-1": 114, "symmetry": "B2u (∥ b)", "relative_intensity": 1, "raman_active": false, "kinetic_energy": "Ca 41%, S 28%, Ba 24%"}, {"frequency_cm-1": 114, "symmetry": "B1u (∥ c)", "relative_intensity": 3, "raman_active": false, "kinetic_energy": "S 46%, Zn 33%, Ba 18%"}, {"frequency_cm-1": 122, "symmetry": "B3g", "relative_intensity": null, "raman_active": true, "kinetic_energy": "Zn 73%, S 24%"}, {"frequency_cm-1": 126, "symmetry": "Ag", "relative_intensity": null, "raman_active": true, "kinetic_energy": "Zn 41%, Ba 32%, S 16%"}, {"frequency_cm-1": 136, "symmetry": "B2g", "relative_intensity": null, "raman_active": true, "kinetic_energy": "S 52%, Ca 48%"}, {"frequency_cm-1": 137, "symmetry": "B2u (∥ b)", "relative_intensity": 7, "raman_active": false, "kinetic_energy": "Zn 43%, S 29%, Ba 25%"}, {"frequency_cm-1": 141, "symmetry": "B1g", "relative_intensity": null, "raman_active": true, "kinetic_energy": "Ca 49%, S 39%"}, {"frequency_cm-1": 151, "symmetry": "B3g", "relative_intensity": null, "raman_active": true, "kinetic_energy": "Ca 65%, S 30%"}, {"frequency_cm-1": 168, "symmetry": "Au", "relative_intensity": null, "raman_active": false, "kinetic_energy": "S 88%"}, {"frequency_cm-1": 172, "symmetry": "B3u (∥ a)", "relative_intensity": 45, "raman_active": false, "kinetic_energy": "S 86%"}, {"frequency_cm-1": 177, "symmetry": "B3g", "relative_intensity": null, "raman_active": true, "kinetic_energy": "S 83%"}, {"frequency_cm-1": 185, "symmetry": "Ag", "relative_intensity": null, "raman_active": true, "kinetic_energy": "Ca 73%, S 23%"}, {"frequency_cm-1": 186, "symmetry": "B1u (∥ c)", "relative_intensity": 4, "raman_active": false, "kinetic_energy": "S 78%, Ca 20%"}, {"frequency_cm-1": 188, "symmetry": "B2g", "relative_intensity": null, "raman_active": true, "kinetic_energy": "Ca 52%, S 48%"}, {"frequency_cm-1": 189, "symmetry": "B2u (∥ b)", "relative_intensity": 26, "raman_active": false, "kinetic_energy": "Ca 61%, S 36%"}, {"frequency_cm-1": 190, "symmetry": "B1g", "relative_intensity": null, "raman_active": true, "kinetic_energy": "S 50%, Ca 48%"}, {"frequency_cm-1": 193, "symmetry": "B1u (∥ c)", "relative_intensity": 0, "raman_active": false, "kinetic_energy": "S 45%, Ca 27%, Zn 26%"}, {"frequency_cm-1": 194, "symmetry": "Ag", "relative_intensity": null, "raman_active": true, "kinetic_energy": "S 46%, Ca 42%"}, {"frequency_cm-1": 218, "symmetry": "B1u (∥ c)", "relative_intensity": 75, "raman_active": false, "kinetic_energy": "Ca 50%, S 49%"}, {"frequency_cm-1": 233, "symmetry": "B3g", "relative_intensity": null, "raman_active": true, "kinetic_energy": "Ca 70%, S 27%"}, {"frequency_cm-1": 238, "symmetry": "B2u (∥ b)", "relative_intensity": 44, "raman_active": false, "kinetic_energy": "S 63%, Zn 19%, Ca 17%"}, {"frequency_cm-1": 241, "symmetry": "B3u (∥ a)", "relative_intensity": 100, "raman_active": false, "kinetic_energy": "S 77%, Ca 16%", "motion": "stretches Zn–S"}, {"frequency_cm-1": 245, "symmetry": "Au", "relative_intensity": null, "raman_active": false, "kinetic_energy": "S 68%, Ca 32%"}, {"frequency_cm-1": 245, "symmetry": "B1g", "relative_intensity": null, "raman_active": true, "kinetic_energy": "S 86%", "motion": "stretches Zn–S"}, {"frequency_cm-1": 248, "symmetry": "B3u (∥ a)", "relative_intensity": 6, "raman_active": false, "kinetic_energy": "S 77%, Ca 16%", "motion": "stretches Zn–S"}, {"frequency_cm-1": 252, "symmetry": "Ag", "relative_intensity": null, "raman_active": true, "kinetic_energy": "S 60%, Ca 40%"}, {"frequency_cm-1": 256, "symmetry": "B3g", "relative_intensity": null, "raman_active": true, "kinetic_energy": "S 51%, Ca 47%"}, {"frequency_cm-1": 260, "symmetry": "B2u (∥ b)", "relative_intensity": 24, "raman_active": false, "kinetic_energy": "S 89%"}, {"frequency_cm-1": 268, "symmetry": "B1u (∥ c)", "relative_intensity": 1, "raman_active": false, "kinetic_energy": "S 76%, Ca 20%"}, {"frequency_cm-1": 268, "symmetry": "Ag", "relative_intensity": null, "raman_active": true, "kinetic_energy": "S 48%, Ca 33%, Zn 19%"}, {"frequency_cm-1": 271, "symmetry": "B2u (∥ b)", "relative_intensity": 25, "raman_active": false, "kinetic_energy": "S 73%, Ca 27%"}, {"frequency_cm-1": 315, "symmetry": "B1u (∥ c)", "relative_intensity": 39, "raman_active": false, "kinetic_energy": "S 82%, Zn 16%", "motion": "stretches Zn–S"}, {"frequency_cm-1": 342, "symmetry": "B3g", "relative_intensity": null, "raman_active": true, "kinetic_energy": "S 80%, Zn 19%", "motion": "stretches Zn–S"}, {"frequency_cm-1": 347, "symmetry": "Ag", "relative_intensity": null, "raman_active": true, "kinetic_energy": "S 92%", "motion": "stretches Zn–S"}, {"frequency_cm-1": 363, "symmetry": "B2u (∥ b)", "relative_intensity": 6, "raman_active": false, "kinetic_energy": "S 81%", "motion": "stretches Zn–S"}]}}, "ground_state": {"method": "r²SCAN", "program": "dft", "energy_above_hull_meV_per_atom": 27, "magnetic_order": "none"}, "notes_on_the_results": {"notes": ["No line or strength counts as a value, since the structure is unstable.", "The Born charges, as means over directions and each element's atoms, are 2.69 for Ba, 2.34 for Ca, 1.86 for Zn and −2.31 for S. A line's dipole needn't follow from the mean Born charges, since their principal values run from −2.87 to −1.85 for S.", "An imaginary frequency means that in r²SCAN the crystal would distort along that vibration. Moving the atoms along the vibration at 35i cm⁻¹ would lower the space group to Cmc2_1."]}, "run_times": {"this_property": ["r²SCAN DFPT Γ-point phonons, permittivity and Born charges with their ground state (16 atoms, 48 k-points, further k-points of its own for the field's response): 46 s on 16 vCPUs (AMD EPYC)."]}}